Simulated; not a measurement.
{"formula": "KRuHCl6", "space_group": "P-1", "property": "magnetic ground state among collinear orders", "method": {"name": "r²SCAN+rVV10", "program": "dft", "known_error": "On insulators without a U in our tests, it told rightly whether a magnet has a net moment or is an antiferromagnet in 124 of 135, missed measured ordered moments by 0.4 μB on average, and gave an order to 9 of 22 that really have none. Its competing phases and elements may have used any of our builds. Put on one zero, their energies agreed within 0.13 meV per atom in nine of ten, but about one magnetic run in fifty ended in another state."}, "notes": ["The moments are spins alone, and a site's is that within a sphere whose radius is about 0.4 of its atom's shortest bond. That holds only a third to three quarters of a 4d or 5d ion's spin.", "A label such as Cl2 counts that element's sites, in the structure's order.", "Without a U, the gap in r²SCAN+rVV10 of a compound with moments on an open d shell can be several times too narrow."], "caution": "Some of these results are doubtful; see the notes after them.", "structure": {"cell": {"a": 5.946, "b": 5.917, "c": 6.153, "alpha": 102.38, "beta": 103.96, "gamma": 94.43}, "sites": [["K", "1a", 0, 0, 0], ["Ru", "1h", 0.5, 0.5, 0.5], ["H", "1g", 0, 0.5, 0.5], ["Cl", "2i", 0.1568, 0.3077, 0.5474], ["Cl", "2i", 0.2809, 0.5684, 0.163], ["Cl", "2i", 0.4365, 0.8513, 0.7158]], "relaxed_in": "r²SCAN+rVV10", "starting_structure": "a calculated one from the Alexandria database"}, "values": {"magnetic_order": "antiferromagnetic", "kind_of_order_is_decided_in_this_method": true, "net_moment_μB_per_formula_unit": 0.0, "site_moments_μB": {"Ru": [1.26, -1.26], "Cl2": [0.09, -0.09], "Cl3": [0.06, -0.06]}, "list_of_orders": [{"order": "the ground state's order (spins opposed in none of the Ru–Ru pairs at 5.92 Å, all at 5.95 Å and all at 6.15 Å)", "energy_meV_per_magnetic_atom": -7.2}, {"order": "spins opposed in none of the Ru–Ru pairs at 5.92 Å, none at 5.95 Å and all at 6.15 Å", "energy_meV_per_magnetic_atom": -5.5}, {"order": "spins opposed in all of the Ru–Ru pairs at 5.92 Å, all at 5.95 Å and all at 6.15 Å", "energy_meV_per_magnetic_atom": -4.7}, {"order": "spins opposed in all of the Ru–Ru pairs at 5.92 Å, none at 5.95 Å and all at 6.15 Å", "energy_meV_per_magnetic_atom": -2.5}, {"order": "parallel spins", "energy_meV_per_magnetic_atom": 0}]}, "ground_state": {"method": "r²SCAN+rVV10", "program": "dft", "energy_above_hull_meV_per_atom": 44}, "notes_on_the_results": {"notes": ["By their coarse meshes of k-points, the list's energies can be several meV off.", "Spins are parallel out to 5.92 Å, and opposed in all of the Ru–Ru pairs at 5.95 Å and in all at 6.15 Å. The spins form alternating (1 0 −1) layers, 4.7 Å apart.", "This is the lowest state found from 13 collinear starts. The list's distances and energies, per Ru, are from rougher runs with fewer k-points, on the structure relaxed from parallel spins. With the full k-points, and relaxed only where that promised a gain, this state lies 7.2 meV per Ru below parallel spins. Relaxing this order promised next to no gain, so its structure is the one to which the parallel start relaxed. The list leaves out further states, from −1.7 up.", "The ground state leaves out spin–orbit coupling, which is strong on Ru, and can change or remove the moments, and with them the order and any gap."]}}